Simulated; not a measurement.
{"material": "amorphous SiO₂/largely crystalline HfO₂ with an oxide layer of 75% In and 25% Ti", "family": "dipole layers between amorphous silica and largely crystalline hafnia", "design": {"dopant": "In", "codopant": "Ti", "share": 25}, "added_cations_1e14_per_cm2": {"In": 5.44, "Ti": 1.81}, "method": "Learned potentials made this structure. NEP89 quenched the two films, and PET-MAD relaxed them, and then, with every mass set to 25 u, melted the middle of the stack at 5000 K, held it at 3200 K for 4.5 ps, cooled it to 1400 K in 9 ps and then to 100 K, and relaxed it. r²SCAN at 500 eV (PAW, Γ point, dipole correction) then relaxed it for up to 12 steps, towards 0.12 eV/Å. Atoms tagged 0 stayed where the potentials put them, and those tagged 2 moved as one body. The undoped stacks' and crystalline oxides' values were calculated beforehand in the DFT code, with the same PAW files. A threshold shift is the vacuum step of a blank, which is the same stack with a layer of HfO₂, less this stack's.", "check_against_measurements": "This method missed its check: for six elements, differences between mean shifts were 0.32 V off, where 0.25 was allowed and predicting no change gives 0.44. That supports a large change's direction, and not its size. The other quantities are unchecked. No measured shift was compared for In. Measured with Ti alone, in other stacks: about +0.25 V for 1 nm of its oxide (Maeng et al., Applied Physics Letters 96, 082905, 2010).", "limits": "There is no silicon channel, gate metal or fixed charge, and the layer was put at the interface by hand. The potentials have no explicit long-range electrostatics. PET-MAD's energies favour large dipoles more than r²SCAN's do, so it probably exaggerates differences between layers. The slab's free faces can set its gap. The melt's height is fixed by an assumed volume for each oxide, which the added thickness mostly repeats.", "note": "This is one small glass. Its step scatters from glass to glass by 0.6 to 1.2 V, depending on the layer, so only the mean of many is a prediction. A state's shares are as the DFT code divides it among the atoms, and another division would give other shares.", "zero_of_the_shifts": "The blank only adds HfO₂ to HfO₂, which should shift nothing, yet its vacuum step lies 0.26 ± 0.05 V from that of the stack with no layer, for an unknown cause. So the zero of these shifts is unsure by about that much, and those from the blank were mostly more negative than the measured ones. This layer's mean shift is negative from the blank and positive from the stack with no layer, so the calculation doesn't show which way it moves a threshold.", "threshold_shift_of_all_cells_V": {"mean": -0.043, "standard_error": 0.065, "cells": 127, "mean_from_the_stack_with_no_layer": 0.22}, "r2SCAN": {"vacuum_step_hafnia_less_silica_eV": -1.451, "slab_gap_eV": 3.228, "highest_filled_state_shares": {"O": 0.95, "Si": 0.0, "Hf": 0.05, "In": 0.0, "Ti": 0.0}, "lowest_empty_state_shares": {"O": 0.47, "Si": 0.02, "Hf": 0.04, "In": 0.28, "Ti": 0.19}, "threshold_shift_V": -0.174, "largest_force_left_eV_per_angstrom": 0.384, "dopants": {"In": {"effective_coordination_number": 4.19, "oxygen_bond_angstrom": 2.085, "share_of_its_oxygens_on_Si": 0.32, "share_of_its_oxygens_on_Hf": 0.59}, "Ti": {"effective_coordination_number": 3.71, "oxygen_bond_angstrom": 1.832, "share_of_its_oxygens_on_Si": 0.38, "share_of_its_oxygens_on_Hf": 0.75}}, "Si_O_Si_bridges": 42, "oxygens_on_one_Si": 12, "O_O_bonds": 0}, "structure_from_the_learned_potentials": {"cell_angstrom": [10.5, 10.5, 29.0], "elements": "O Si O O O O O O O O O O O Si Si Si O O Si Si O O O O Si Si O Si Si O Si O Si O O O O Si O Si Si O O O Si O O O O O Si O O O O O O O Si O Si O Si O O Si Si Si Si O O O O Hf O O O Hf O O O Hf O O Hf O O Hf Hf O O Hf O O O O Hf O O O O Hf Hf O Hf O Hf Hf O Hf O O O Hf O O Hf O O Hf O O O Hf Hf O Hf O O O O Hf Hf O O Hf O O O O O Hf O O O O O In O O In O O O In In O Ti O In O In O Ti O", "tags": "100110001110111100110010000011100110110001111101011010011110000111001100121121222111221122211111122121222221211212221121221121112212211221112221111111111111111111111", "positions_angstrom": [[6.87, 9.447, 12.683], [8.002, 7.991, 6.076], [7.133, 3.147, 7.447], [7.864, 6.607, 9.512], [0.609, 4.853, 9.952], [8.863, 3.274, 5.539], [6.727, 7.056, 5.689], [1.797, 2.548, 8.526], [0.215, 6.575, 12.34], [1.215, 8.743, 11.14], [4.835, 5.657, 13.04], [3.029, 1.208, 6.612], [2.929, 10.323, 13.198], [6.487, 0.174, 11.73], [10.495, 3.776, 11.022], [9.241, 3.524, 15.283], [7.755, 9.486, 5.414], [6.931, 1.698, 5.19], [6.046, 5.334, 11.986], [3.584, 0.32, 11.831], [6.109, 5.636, 7.822], [7.339, 0.576, 7.55], [8.892, 3.91, 11.382], [2.779, 5.827, 8.428], [5.842, 5.8, 6.235], [6.678, 1.872, 8.317], [9.803, 2.257, 7.995], [6.895, 0.259, 5.992], [4.918, 9.331, 9.588], [5.105, 4.177, 16.442], [1.548, 7.374, 11.922], [10.271, 7.116, 8.207], [10.006, 3.238, 6.676], [4.945, 7.979, 15.111], [2.69, 1.54, 11.204], [5.298, 10.439, 5.994], [5.66, 5.514, 10.428], [7.573, 2.872, 11.29], [10.113, 4.796, 7.122], [2.876, 5.554, 6.828], [8.895, 7.682, 8.866], [7.099, 2.414, 9.798], [6.482, 3.76, 12.118], [6.244, 10.177, 10.153], [10.5, 9.683, 10.631], [10.462, 2.286, 10.438], [8.03, 8.326, 7.661], [3.06, 4.039, 10.442], [1.516, 6.285, 6.243], [7.156, 6.389, 12.434], [2.64, 3.102, 11.702], [4.183, 9.732, 8.16], [3.606, 3.232, 12.952], [0.881, 2.665, 6.027], [4.234, 6.1, 6.104], [9.317, 8.739, 10.007], [2.436, 6.518, 10.884], [3.811, 9.59, 10.759], [2.213, 5.301, 9.866], [3.01, 3.944, 6.634], [10.464, 6.344, 6.783], [6.355, 4.455, 5.42], [4.367, 0.51, 7.198], [9.984, 10.432, 11.934], [0.506, 0.127, 9.351], [6.258, 6.428, 9.24], [2.219, 2.569, 6.946], [7.271, 3.165, 5.834], [0.444, 1.722, 9.038], [5.429, 7.82, 9.327], [9.401, 7.14, 5.777], [5.075, 1.674, 8.1], [9.057, 1.915, 18.108], [9.107, 10.076, 23.382], [3.786, 7.377, 20.173], [0.25, 7.019, 20.061], [5.607, 8.613, 21.988], [4.323, 3.36, 14.78], [2.107, 0.836, 21.802], [2.108, 3.361, 21.99], [7.358, 0.87, 23.758], [0.482, 2.994, 18.097], [3.918, 1.912, 20.131], [2.88, 2.459, 15.636], [7.356, 7.494, 22.278], [3.856, 6.121, 23.75], [9.487, 4.338, 18.717], [2.011, 7.4, 19.166], [2.108, 10.078, 23.383], [3.858, 8.929, 23.81], [9.105, 0.83, 21.799], [5.533, 6.281, 19.693], [3.226, 5.418, 15.187], [8.658, 7.82, 14.769], [0.364, 0.026, 15.263], [7.432, 2.151, 20.108], [5.592, 0.908, 19.588], [3.858, 0.87, 23.753], [2.108, 8.611, 21.991], [9.427, 9.73, 18.275], [5.608, 6.087, 21.797], [9.053, 0.733, 19.666], [3.857, 2.246, 22.283], [9.107, 3.356, 21.994], [5.608, 4.83, 23.379], [7.354, 3.68, 23.808], [3.856, 7.497, 22.28], [7.596, 3.323, 18.356], [7.356, 8.928, 23.805], [4.453, 8.776, 17.084], [6.237, 1.81, 17.85], [0.359, 3.677, 23.808], [9.235, 5.162, 14.958], [5.608, 10.079, 23.382], [9.109, 8.608, 21.99], [0.355, 6.118, 23.758], [8.982, 6.03, 19.673], [4.471, 4.865, 19.006], [9.111, 6.08, 21.797], [0.756, 9.768, 17.125], [2.102, 6.085, 21.8], [3.858, 3.68, 23.808], [7.847, 3.127, 16.17], [7.523, 8.664, 18.331], [0.357, 7.491, 22.284], [1.844, 4.434, 18.127], [3.529, 5.043, 17.29], [6.448, 9.64, 16.746], [0.358, 8.927, 23.81], [7.357, 6.121, 23.75], [7.147, 4.948, 19.448], [2.107, 4.829, 23.381], [7.356, 2.243, 22.284], [8.623, 6.989, 17.898], [0.01, 3.317, 16.233], [0.358, 2.242, 22.282], [5.607, 3.363, 21.988], [4.466, 10.076, 18.678], [7.257, 10.118, 19.684], [0.328, 1.864, 20.1], [5.61, 0.837, 21.801], [9.108, 4.828, 23.382], [0.355, 0.868, 23.754], [7.452, 7.425, 20.14], [1.132, 3.614, 12.189], [9.283, 2.688, 13.942], [3.305, 7.074, 17.554], [2.309, 0.71, 19.66], [7.635, 1.373, 11.982], [1.352, 1.136, 17.826], [6.868, 8.913, 14.64], [2.497, 7.515, 13.257], [7.941, 0.294, 15.042], [5.546, 1.711, 14.987], [2.375, 0.64, 14.92], [8.954, 6.425, 13.184], [5.824, 7.537, 18.114], [3.859, 6.728, 14.132], [5.087, 0.892, 12.123], [9.464, 0.672, 13.683], [1.717, 9.308, 19.061], [9.755, 6.762, 16.198], [0.751, 7.71, 17.179], [6.86, 1.374, 16.047], [2.769, 9.666, 16.391]]}, "structure_after_r2SCAN": {"cell_angstrom": [10.5, 10.5, 29.0], "elements": "O Si O O O O O O O O O O O Si Si Si O O Si Si O O O O Si Si O Si Si O Si O Si O O O O Si O Si Si O O O Si O O O O O Si O O O O O O O Si O Si O Si O O Si Si Si Si O O O O Hf O O O Hf O O O Hf O O Hf O O Hf Hf O O Hf O O O O Hf O O O O Hf Hf O Hf O Hf Hf O Hf O O O Hf O O Hf O O Hf O O O Hf Hf O Hf O O O O Hf Hf O O Hf O O O O O Hf O O O O O In O O In O O O In In O Ti O In O In O Ti O", "tags": "100110001110111100110010000011100110110001111101011010011110000111001100121121222111221122211111122121222221211212221121221121112212211221112221111111111111111111111", "positions_angstrom": [[6.845, 9.452, 12.494], [8.002, 7.991, 6.076], [7.133, 3.147, 7.447], [7.866, 6.614, 9.526], [0.666, 4.85, 9.923], [8.863, 3.274, 5.539], [6.727, 7.056, 5.689], [1.797, 2.548, 8.526], [0.38, 6.681, 12.298], [1.324, 8.687, 10.811], [4.842, 5.428, 12.988], [3.029, 1.208, 6.612], [3.181, 10.556, 13.322], [6.551, 0.216, 11.575], [10.5, 3.768, 10.952], [9.399, 3.616, 14.974], [7.755, 9.486, 5.414], [6.931, 1.698, 5.19], [6.097, 5.29, 11.948], [3.691, 0.385, 11.85], [6.109, 5.636, 7.822], [7.339, 0.576, 7.55], [8.89, 3.961, 11.233], [2.779, 5.827, 8.428], [5.842, 5.8, 6.235], [6.678, 1.872, 8.317], [9.803, 2.257, 7.995], [6.895, 0.259, 5.992], [4.936, 9.334, 9.577], [5.414, 4.728, 15.832], [1.691, 7.452, 11.774], [10.271, 7.116, 8.207], [10.006, 3.238, 6.676], [5.079, 8.046, 14.88], [2.679, 1.487, 11.168], [5.298, 10.439, 5.994], [5.72, 5.446, 10.4], [7.624, 2.87, 11.245], [10.113, 4.796, 7.122], [2.876, 5.554, 6.828], [8.895, 7.682, 8.866], [7.062, 2.458, 9.784], [6.549, 3.717, 12.177], [6.287, 10.207, 10.01], [10.574, 9.654, 10.496], [10.467, 2.258, 10.414], [8.03, 8.326, 7.661], [3.102, 3.982, 10.472], [1.516, 6.285, 6.243], [7.127, 6.389, 12.455], [2.592, 3.032, 11.694], [4.183, 9.732, 8.16], [3.411, 3.047, 13.057], [0.881, 2.665, 6.027], [4.234, 6.1, 6.104], [9.307, 8.745, 9.994], [2.582, 6.452, 10.881], [3.911, 9.606, 10.821], [2.28, 5.254, 9.868], [3.01, 3.944, 6.634], [10.464, 6.344, 6.783], [6.355, 4.455, 5.42], [4.367, 0.51, 7.198], [10.163, 10.347, 11.852], [0.51, 0.113, 9.219], [6.266, 6.423, 9.232], [2.219, 2.569, 6.946], [7.271, 3.165, 5.834], [0.451, 1.71, 9.004], [5.42, 7.801, 9.356], [9.401, 7.14, 5.777], [5.075, 1.674, 8.1], [9.201, 2.035, 17.762], [9.197, 10.149, 23.002], [3.877, 7.375, 19.795], [0.338, 7.114, 19.692], [5.697, 8.685, 21.609], [4.835, 3.613, 14.357], [2.197, 0.908, 21.422], [2.198, 3.433, 21.61], [7.448, 0.942, 23.378], [0.633, 3.145, 17.813], [4.025, 2.009, 19.766], [3.386, 3.012, 15.702], [7.446, 7.567, 21.898], [3.945, 6.193, 23.37], [9.59, 4.455, 18.339], [2.12, 7.312, 18.752], [2.198, 10.15, 23.003], [3.948, 9.001, 23.43], [9.195, 0.902, 21.419], [5.606, 6.301, 19.279], [3.071, 5.714, 14.903], [8.826, 7.947, 14.494], [0.663, 0.328, 15.04], [7.54, 2.255, 19.743], [5.706, 1.02, 19.229], [3.947, 0.943, 23.374], [2.197, 8.683, 21.611], [9.595, 9.844, 17.94], [5.698, 6.159, 21.417], [9.18, 0.833, 19.295], [3.947, 2.318, 21.903], [9.197, 3.428, 21.614], [5.697, 4.902, 22.999], [7.444, 3.752, 23.429], [3.946, 7.569, 21.9], [7.732, 3.44, 18.03], [7.446, 9.001, 23.425], [4.533, 8.814, 16.79], [6.336, 1.955, 17.49], [0.448, 3.75, 23.429], [9.345, 5.238, 14.654], [5.698, 10.151, 23.002], [9.199, 8.68, 21.611], [0.444, 6.191, 23.379], [9.089, 6.141, 19.313], [4.644, 4.852, 18.485], [9.2, 6.152, 21.418], [0.95, 9.86, 16.802], [2.191, 6.157, 21.42], [3.948, 3.752, 23.428], [8.009, 3.219, 15.856], [7.646, 8.755, 18.004], [0.447, 7.563, 21.904], [1.852, 4.76, 17.901], [3.596, 4.946, 16.81], [6.559, 9.761, 16.445], [0.448, 8.999, 23.43], [7.446, 6.194, 23.37], [7.271, 5.042, 19.133], [2.197, 4.901, 23.002], [7.446, 2.315, 21.904], [8.766, 7.107, 17.537], [0.188, 3.379, 15.907], [0.448, 2.315, 21.903], [5.697, 3.435, 21.608], [4.598, 10.138, 18.406], [7.378, 10.235, 19.309], [0.427, 1.982, 19.736], [5.7, 0.909, 21.421], [9.197, 4.9, 23.002], [0.445, 0.94, 23.374], [7.559, 7.524, 19.774], [1.104, 3.599, 12.136], [9.379, 2.766, 13.635], [3.462, 7.096, 17.192], [2.496, 0.69, 19.295], [7.754, 1.351, 11.852], [1.568, 1.298, 17.494], [7.014, 8.99, 14.442], [2.682, 7.783, 13.028], [8.154, 0.356, 14.81], [5.772, 1.837, 14.67], [2.666, 1.171, 14.954], [9.027, 6.568, 12.902], [5.966, 7.627, 17.788], [3.941, 6.861, 13.928], [5.195, 1.028, 11.934], [9.756, 0.756, 13.538], [1.904, 9.287, 18.673], [9.934, 6.811, 15.87], [0.927, 7.821, 16.764], [7.058, 1.446, 15.764], [2.968, 9.89, 16.142]]}, "run_times": ["melt and quench of 2 cells with the learned potential PET-MAD, 64 runs (165 atoms): 2,012 to 5,506 s each on 4 vCPUs (AMD EPYC, Intel Xeon).", "r²SCAN relaxation, 127 runs (165 atoms): 102 to 1,129 s each on 16 vCPUs (AMD EPYC, Intel Xeon).", "HSE06 single point, 4 runs (165 atoms): 474 to 1,427 s each on 16 vCPUs (AMD EPYC, Intel Xeon)."]}